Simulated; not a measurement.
{"what": "the Si 2p and O 1s XPS lines at a defect", "defect": "a vacancy of O", "place": "3.0 Å into the amorphous SiO₂ from interface 1, orthorhombic Hf₀.₅Zr₀.₅O₂(100) under amorphous SiO₂", "stack": "orthorhombic Hf₀.₅Zr₀.₅O₂(100) on amorphous SiO₂", "series": ["XPS lines: the O vacancy in a stack of orthorhombic Hf₀.₅Zr₀.₅O₂(100) on amorphous SiO₂, by its depth at interface 1, orthorhombic Hf₀.₅Zr₀.₅O₂(100) under amorphous SiO₂"], "model": "The clean cell has 261 atoms and is 11.3 × 11.3 Å in the plane. It repeats 13 Å of orthorhombic Hf₀.₅Zr₀.₅O₂ and 13 Å of amorphous SiO₂, with no vacuum. The periodic stack has 13 Å of orthorhombic Hf₀.₅Zr₀.₅O₂(100), at its own lattice, and 13 Å of amorphous SiO₂, with two abrupt interfaces and no hydrogen. The crystal's longest axis is normal to the interfaces, so it is polarised along them, and not across them. The glass was melted and quenched between the crystal's faces, with springs to keep the crystal whole, on the learned potential NEP89, and then annealed on the learned potential PET-MAD, while a restraint kept the layers from polarising along the normal. This one was chosen from 8 that r²SCAN relaxed, by their energies, gaps, built-in fields and odd coordinations. It was made with Hf, of which Zr then replaced half, in an ordered pattern. r²SCAN aged it by keeping whichever of 252 local disturbances lowered it, and relaxed its atoms and its period. It is one model of many possible local structures.", "method": "XPS binding energies by ΔSCF in VASP 6.6.1, with plane waves to 420 eV and PAW potentials, in the screened hybrid HSE06, the meta-GGA r²SCAN and the GGA PBEsol, each self-consistent. A binding energy is the total energy with one core electron taken from one atom, less the ground state's, with the atoms held. The valence electrons relax about the hole. The hole is spherical and has no spin, and the other core electrons are frozen, so there are no multiplets, spin–orbit splittings, satellites or widths. The structures were relaxed beforehand in our DFT code's HSE06. The runs have the one k-point (¼, ¼, ¼). The electron leaves the cell, and the hole's periodic images are removed by this study's own solution of Komsa and Pasquarello's model, with the layers' calculated optical permittivities. That leaves a lone hole at its nearest interface, with the thick layer on each side going on for ever, and with any layer of under 8.5 Å between them as it is. No layer has free carriers. The defect has the lowest form that a search found near its site, from starts that were built by rule or proposed by learned potentials. It's named as it was built, and its bonds show what it became. Only a few of the added and near atoms have a hole. Most near ones were picked for a bond to an added atom or for the largest change of their potential in our DFT code, so they aren't typical. Each charge has the spin that a search for lower electronic states found in our DFT code, and keeps it with the hole. Of the charges that stayed at the defect, those given are up to three that HSE06 has lowest as the Fermi level crosses the gap of orthorhombic Hf₀.₅Zr₀.₅O₂, with the one at its top, and the neutral one of a bare O vacancy. None under −4 was tried, and those over +4 only for some impurities and added protons. The defect's own images are removed by that model too, with static permittivities, and its cell is lined up with the clean stack at the far atoms. The PAW files are Hf_sv_GW, O, Si_GW and Zr_sv. VASP's warning from BRMIX comes once, as a charged cell's run starts from neutral atoms' densities, and is harmless there. Where mixing didn't settle, a run went on by direct minimisation, and any error from FEXCP is that first try's.", "known_errors": "Against measurements, this study's HSE06 values (r²SCAN's at metals) were off on average by 0.32 eV (28.4%) in 55 shifts of atoms at interfaces or defects (with the right sign in 50 of the 51 of 0.3 eV or more), 0.33 eV (12.1%) in 16 shifts between layers (with the right sign in 16 of the 16 of 0.3 eV or more) and 0.42 eV (42% of a typical shift of 1 eV) in 38 lines counted from another element's or from a metal's Fermi level. Our marks are 25% with nine right signs in ten for each of the first two groups, and 0.5 eV for the third. By those, the first misses. Without GeO₂'s values, whose miss led us to change Ge's PAW file, the first group was 0.29 eV (26.6%) off, and the first misses. 49 more measured values have no calculated one. A measured peak's assignment to a bonding is itself often inferred, and some were measured on another shell, as Ga's and Ge's 3d. Of the shifts in the first two groups, Si's 36 were 0.20 eV (10.8%) off; O's 12 were 0.50 eV (32.1%) off. As a test of the frozen core, HSE06's shifts between gas molecules were set against all-electron ΔSCF in PySCF: Si 2p was, on average over 5 shifts, 0.26 eV (12%) too large; O 1s was, on average over 15 shifts, 0.02 eV (1%) off. In r²SCAN, a cell of twice the area moved six shifts in three clean stacks by up to 0.04 eV (4% of a shift of 1 eV), and a 4 × 4 mesh of k-points by up to 0.01. A shift between two layers includes this model's interface dipole. Its error can only be judged from the band offsets, which have the functional's own error too. Over this study's defects the size checks average 0.02, 0.03 and 0.07 eV at charges 0, ±1 and ±2 (about 9, 3 and 6% of the initial-state changes), though far-reaching forms have none. At ±3 and ±4, where few have one, the correction for the defect's images averages 0.4 eV (25%). No higher charge has one, so those are the least sure. ", "conventions": "A shift is positive where the binding energy is higher, and counts from a layer's mean line in the clean stack: Si 2p from that of the amorphous SiO₂ and O 1s from that of the orthorhombic Hf₀.₅Zr₀.₅O₂. A mean line is that of the layer's regular inner atoms, with their mean initial state and the mean screening of up to three of them. A shift's initial-state part is that of the core's Kohn–Sham level in the ground state, and its final-state part is the rest, which comes from how the hole is screened. Each binding energy is calculated as a difference from the same line in a gas, and put on an absolute scale by the measured Si 2p at 107.3 eV in SiH₄ (as given in Ozaki, arXiv:1607.05544, 2016) and O 1s at 539.9 eV in H₂O (as given in Huang, J. Chem. Theory Comput., 20, 7990, 2024). A shift uses no measured value. The valence edge of orthorhombic Hf₀.₅Zr₀.₅O₂ is its bulk's, at the layer's middle in the clean stack, in each functional's own bands, and a crystal's includes spin–orbit coupling. Its distance from this cell's last filled level is our DFT code's, with r²SCAN's for PBEsol. A measurement from the Fermi level is higher by that level's height over the edge. An IAO charge is an atom's charge in our DFT code's intrinsic atomic orbitals, in HSE06, without the hole. Atoms keep their numbers in the clean stack. A depth counts from the plane that divides two layers, which an interface's own atoms can lie on either side of. Interface 1 is orthorhombic Hf₀.₅Zr₀.₅O₂(100) under amorphous SiO₂. Interface 2 is orthorhombic Hf₀.₅Zr₀.₅O₂(100) over amorphous SiO₂. Added atoms follow the last. A change is an atom's binding energy with the defect, less its own in the clean stack. Places in Å count from the defect's centre, with z across the layers. In the model of the images the defect is three Gaussian charges of either sign, at that centre and 4 Å above and below it, which add up to its own and are fitted to the far atoms' levels. A size check is what a cell of twice the area, relaxed again, would add to a line's initial-state part, going by the potential at that atom in our DFT code's HSE06. The values don't include it.", "mean_lines_of_the_clean_stack": [{"line": "O 1s", "layer": "orthorhombic Hf₀.₅Zr₀.₅O₂", "inner_atoms": 46, "of_which_a_hole_counts_in_the_mean": 3, "shift_eV": "the zero", "O 1s binding energy from the valence edge of orthorhombic Hf₀.₅Zr₀.₅O₂, eV": {"HSE06": 527.29, "r²SCAN": 527.99, "PBEsol": 528.4}, "standard_deviation_of_their_initial_state_shifts_in_PBEsol_eV": 0.2, "slope_of_the_layer's_initial_state_shifts_along_z_in_PBEsol_eV_per_nm": 0.14, "part of the line that is screening by the other layers, in the continuum model, eV": 0.05}, {"line": "Si 2p", "layer": "amorphous SiO₂", "inner_atoms": 22, "of_which_a_hole_counts_in_the_mean": 3, "shift_eV": "the zero", "Si 2p binding energy from the valence edge of orthorhombic Hf₀.₅Zr₀.₅O₂, eV": {"HSE06": 100.08, "r²SCAN": 100.8, "PBEsol": 100.9}, "standard_deviation_of_their_initial_state_shifts_in_PBEsol_eV": 0.19, "slope_of_the_layer's_initial_state_shifts_along_z_in_PBEsol_eV_per_nm": -0.28, "part of the line that is screening by the other layers, in the continuum model, eV": -0.11}, {"line": "O 1s", "layer": "amorphous SiO₂", "inner_atoms": 40, "of_which_a_hole_counts_in_the_mean": 3, "shift_eV": {"HSE06": 1.84, "r²SCAN": 1.93, "PBEsol": 1.84}, "O 1s binding energy from the valence edge of orthorhombic Hf₀.₅Zr₀.₅O₂, eV": {"HSE06": 529.13, "r²SCAN": 529.92, "PBEsol": 530.24}, "standard_deviation_of_their_initial_state_shifts_in_PBEsol_eV": 0.16, "slope_of_the_layer's_initial_state_shifts_along_z_in_PBEsol_eV_per_nm": -0.28, "part of the line that is screening by the other layers, in the continuum model, eV": -0.11}], "the_same_atoms_in_the_clean_stack": [{"atom": "Si186", "place": "4.2 Å into the amorphous SiO₂ from interface 1", "bonds_angstrom": {"O256": 1.618, "O202": 1.621, "O253": 1.637, "O235": 1.638}, "iao_charge": 1.82, "Si 2p shift, eV": {"HSE06": -0.1, "r²SCAN": -0.11, "PBEsol": -0.11}, "parts_of_PBEsol's_shift_eV": {"initial_state": 0.04, "final_state": -0.15}}, {"atom": "Si162", "place": "3.2 Å into the amorphous SiO₂ from interface 1", "bonds_angstrom": {"O235": 1.607, "O254": 1.614, "O210": 1.614, "O209": 1.615}, "iao_charge": 1.83, "Si 2p shift, eV": {"HSE06": -0.13, "r²SCAN": -0.14, "PBEsol": -0.15}, "parts_of_PBEsol's_shift_eV": {"initial_state": -0.02, "final_state": -0.13}}, {"atom": "O204", "place": "5.8 Å into the amorphous SiO₂ from interface 2", "bonds_angstrom": {"Si183": 1.589, "Si167": 1.595}, "bond_angles_degrees": [145], "iao_charge": -0.93, "O 1s shift, eV": {"HSE06": 1.71, "r²SCAN": 1.79, "PBEsol": 1.72}, "parts_of_PBEsol's_shift_eV": {"initial_state": -0.16, "final_state": 1.88}}], "with_the_defect": [{"charge": "+2", "net_spin_moment_mu_B": 0, "Fermi levels at which our DFT code's HSE06 has it lowest of the charges that stayed at the defect, in eV over the valence edge of orthorhombic Hf₀.₅Zr₀.₅O₂ where that layer comes nearest, in a gap of 5.57 eV": [0.0, 2.29], "place": "3.0 Å into the amorphous SiO₂ from interface 1", "new_bonds_angstrom": {"Si162–O194": 1.78, "Si186–O204": 1.78}, "atoms_with_a_hole": [{"atom": "Si186", "which": "2.6 Å from the defect's centre", "place": "4.9 Å into the amorphous SiO₂ from interface 1", "bonds_angstrom": {"O256": 1.583, "O253": 1.593, "O202": 1.651, "O204": 1.78}, "iao_charge": 1.85, "Si 2p shift, eV": {"HSE06": 2.13, "r²SCAN": 2.07, "PBEsol": 1.98}, "parts_of_PBEsol's_shift_eV": {"initial_state": 2.19, "final_state": -0.21}, "change_eV": {"HSE06": 2.23, "r²SCAN": 2.18, "PBEsol": 2.09}, "parts_of_PBEsol's_change_eV": {"initial_state": 2.15, "final_state": -0.06}, "size_check_eV": -0.06}, {"atom": "Si162", "which": "2.6 Å from the defect's centre", "place": "3.3 Å into the amorphous SiO₂ from interface 1", "bonds_angstrom": {"O254": 1.531, "O210": 1.598, "O209": 1.622, "O194": 1.776}, "iao_charge": 1.86, "Si 2p shift, eV": {"HSE06": 1.97, "r²SCAN": 1.9, "PBEsol": 1.82}, "parts_of_PBEsol's_shift_eV": {"initial_state": 1.98, "final_state": -0.16}, "change_eV": {"HSE06": 2.09, "r²SCAN": 2.04, "PBEsol": 1.96}, "parts_of_PBEsol's_change_eV": {"initial_state": 2.0, "final_state": -0.04}, "size_check_eV": 0.04}, {"atom": "O204", "which": "4.2 Å from the defect's centre", "place": "6.3 Å into the amorphous SiO₂ from interface 2", "bonds_angstrom": {"Si183": 1.685, "Si167": 1.741, "Si186": 1.78}, "bond_angles_degrees": [90, 129, 141], "iao_charge": -0.86, "O 1s shift, eV": {"HSE06": 5.13, "r²SCAN": 5.16, "PBEsol": 4.98}, "parts_of_PBEsol's_shift_eV": {"initial_state": 3.39, "final_state": 1.59}, "change_eV": {"HSE06": 3.42, "r²SCAN": 3.37, "PBEsol": 3.26}, "parts_of_PBEsol's_change_eV": {"initial_state": 3.55, "final_state": -0.29}, "size_check_eV": -0.08}], "near_atoms_angstrom": {"O202": [-0.03, -0.29, 2.43], "O210": [-2.01, 1.48, 0.61], "Si186": [0.15, -1.83, 1.85], "Si162": [-0.79, 2.47, 0.29], "O256": [1.34, -2.15, 0.86], "O209": [0.31, 2.34, 1.47], "O254": [-0.48, 2.58, -1.2], "O244": [-0.11, -2.9, -1.06], "Si176": [1.45, -2.72, -0.74], "O253": [-1.28, -2.49, 1.6], "O225": [-0.79, -1.29, -2.95], "O229": [2.3, -1.76, -1.69], "O141": [2.57, 2.11, -0.49], "Si177": [-1.38, -2.39, -1.92], "O232": [-2.49, -2.19, -0.73], "O233": [-0.08, 1.19, -3.38], "Si169": [0.0, 2.62, -2.71], "O204": [0.47, -2.21, 3.56]}, "PBEsol's initial-state changes of the near atoms' lines, with no hole, eV": {"O202 1s": 1.87, "O210 1s": 1.72, "Si186 2p": 2.15, "Si162 2p": 2.0, "O256 1s": 1.71, "O209 1s": 1.73, "O254 1s": 1.46, "O244 1s": 0.62, "Si176 2p": 0.83, "O253 1s": 1.54, "O225 1s": 0.38, "O229 1s": 0.46, "O141 1s": 0.52, "Si177 2p": 0.55, "O232 1s": 0.8, "O233 1s": 0.45, "Si169 2p": 0.57}}, {"charge": "0", "net_spin_moment_mu_B": 0, "Fermi levels at which our DFT code's HSE06 has it lowest of the charges that stayed at the defect, in eV over the valence edge of orthorhombic Hf₀.₅Zr₀.₅O₂ where that layer comes nearest, in a gap of 5.57 eV": [2.3, 5.57], "place": "3.0 Å into the amorphous SiO₂ from interface 1", "new_bonds_angstrom": {"Si162–Si186": 2.39}, "atoms_with_a_hole": [{"atom": "Si186", "which": "1.4 Å from the defect's centre", "place": "4.1 Å into the amorphous SiO₂ from interface 1", "bonds_angstrom": {"O256": 1.626, "O202": 1.629, "O253": 1.651, "Si162": 2.386}, "iao_charge": 1.42, "Si 2p shift, eV": {"HSE06": -0.74, "r²SCAN": -0.8, "PBEsol": -0.7}, "parts_of_PBEsol's_shift_eV": {"initial_state": -0.13, "final_state": -0.57}, "change_eV": {"HSE06": -0.64, "r²SCAN": -0.69, "PBEsol": -0.59}, "parts_of_PBEsol's_change_eV": {"initial_state": -0.17, "final_state": -0.42}, "size_check_eV": 0.0}, {"atom": "Si162", "which": "1.4 Å from the defect's centre", "place": "3.3 Å into the amorphous SiO₂ from interface 1", "bonds_angstrom": {"O209": 1.632, "O210": 1.633, "O254": 1.634, "Si186": 2.386}, "iao_charge": 1.34, "Si 2p shift, eV": {"HSE06": -0.84, "r²SCAN": -0.9, "PBEsol": -0.8}, "parts_of_PBEsol's_shift_eV": {"initial_state": -0.23, "final_state": -0.57}, "change_eV": {"HSE06": -0.71, "r²SCAN": -0.76, "PBEsol": -0.66}, "parts_of_PBEsol's_change_eV": {"initial_state": -0.21, "final_state": -0.45}, "size_check_eV": -0.01}, {"atom": "O204", "which": "4.7 Å from the defect's centre", "place": "5.8 Å into the amorphous SiO₂ from interface 2", "bonds_angstrom": {"Si183": 1.589, "Si167": 1.595}, "bond_angles_degrees": [145], "iao_charge": -0.93, "O 1s shift, eV": {"HSE06": 1.64, "r²SCAN": 1.73, "PBEsol": 1.66}, "parts_of_PBEsol's_shift_eV": {"initial_state": -0.21, "final_state": 1.87}, "change_eV": {"HSE06": -0.07, "r²SCAN": -0.06, "PBEsol": -0.06}, "parts_of_PBEsol's_change_eV": {"initial_state": -0.05, "final_state": -0.01}, "size_check_eV": 0.01}], "near_atoms_angstrom": {"Si162": [-0.52, 1.27, 0.31], "Si186": [0.09, -0.89, 1.11], "O256": [1.33, -1.78, 0.55], "O254": [-0.53, 2.09, -1.1], "O210": [-2.12, 1.2, 0.64], "O253": [-1.26, -1.82, 1.35], "O202": [0.48, -0.26, 2.55], "O209": [0.21, 2.32, 1.32], "Si176": [1.44, -2.59, -0.87], "O244": [-0.12, -2.87, -1.2], "O141": [2.52, 2.12, -0.49], "O232": [-2.54, -2.04, -0.87], "Si177": [-1.42, -2.34, -1.99], "O225": [-0.77, -1.27, -3.04], "O229": [2.28, -1.7, -1.9], "Si169": [-0.06, 2.52, -2.53], "O233": [-0.05, 1.2, -3.45], "O204": [0.18, -2.28, 4.05]}, "PBEsol's initial-state changes of the near atoms' lines, with no hole, eV": {"Si162 2p": -0.21, "Si186 2p": -0.17, "O256 1s": 0.11, "O254 1s": -0.08, "O210 1s": -0.07, "O253 1s": 0.01, "O202 1s": -0.06, "O209 1s": -0.16, "Si176 2p": 0.08, "O244 1s": 0.0, "O141 1s": 0.0, "O232 1s": 0.03, "Si177 2p": -0.02, "O225 1s": 0.01, "O229 1s": -0.02, "Si169 2p": 0.02, "O233 1s": -0.06}}], "agreement_of_the_functionals_on_the_changes": {"margin": 0.1, "all methods": {"on_each_atom's_sign": {"agree": 5, "disagree": 0, "too_close_to_tell": 1}, "on_each_pair's_order": {"agree": 14, "disagree": 0, "too_close_to_tell": 1}}, "r²SCAN against HSE06": {"on_each_atom's_sign": {"agree": 5, "disagree": 0, "too_close_to_tell": 1}, "on_each_pair's_order": {"agree": 14, "disagree": 0, "too_close_to_tell": 1}, "mean_difference": -0.04, "mean_absolute_difference_as_percent_of_the_mean_size": 2.8, "mean_absolute_difference_in_changes_between_atoms_as_percent_of_their_mean_size": 1.0}, "PBEsol against HSE06": {"on_each_atom's_sign": {"agree": 5, "disagree": 0, "too_close_to_tell": 1}, "on_each_pair's_order": {"agree": 14, "disagree": 0, "too_close_to_tell": 1}, "mean_difference": -0.0533, "mean_absolute_difference_as_percent_of_the_mean_size": 5.9, "mean_absolute_difference_in_changes_between_atoms_as_percent_of_their_mean_size": 5.6}}, "median minutes for one hole on 32 CPUs, with each functional starting from the last one's orbitals": {"PBEsol": 6.7, "r²SCAN": 6.9, "HSE06": 41.8}, "run_times": ["single points of the ground state in VASP, in PBEsol, then r²SCAN, then HSE06, 3 runs (260 to 261 atoms): 4,529 to 6,824 s each on 32 vCPUs (AMD EPYC, Intel Xeon).", "single points with a core hole in VASP, in PBEsol, then r²SCAN, then HSE06, 18 runs (260 to 261 atoms): 2,404 to 4,689 s each on 32 vCPUs (AMD EPYC, Intel Xeon)."]}